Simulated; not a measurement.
{"formula": "Ge4Te3Se", "space_group": "R3m", "property": "Raman spectrum", "method": {"name": "harmonic modes at Γ, from force constants by displacements in r²SCAN+rVV10, and Born charges and Raman tensors by perturbation theory in r²SCAN, with Placzek's formula for a powder's areas at 532 nm and 300 K, off resonance", "program": "The DFT code, with our own scripts for the modes, their symmetries and their areas", "known_error": "In our tests on 40 insulators, half of 110 measured Raman lines were met within 1.4%, and nine in ten within 7%."}, "notes": ["Strongest means of largest area. Widths aren't calculated, and a narrow line may stand taller.", "The values leave out spin–orbit coupling.", "The remaining notes are on the crystal's structure and ground state.", "The ground state's two gaps alone don't show whether spin–orbit coupling has inverted the bands."], "caution": "Some of these results are doubtful; see the notes after them.", "structure": {"cell": {"a": 8.236, "c": 10.785}, "sites": [["Ge", "3a", 0, 0, 0], ["Ge", "9b", 0.1575, 0.8425, 0.3335], ["Te", "9b", 0.1664, 0.8336, 0.802], ["Se", "3a", 0, 0, 0.4559]], "relaxed_in": "r²SCAN+rVV10", "starting_structure": "an ordered model of a disordered alloy, made by putting other elements into a structure from the Materials Project or the Crystallography Open Database and relaxing it with the learned potential PET-OMat"}, "values": {"lines_allowed_by_symmetry": 12, "strongest_line_cm-1": null, "strongest_line_percent_of_area": null, "strongest_line_efficiency_1e-9_per_cm_per_sr": null, "total_efficiency_1e-9_per_cm_per_sr": null, "lines": [{"frequency_cm-1": 57, "symmetry": "E", "area_percent_of_strongest": null, "kinetic_energy_and_motion": "Ge 50%, Te 47%"}, {"frequency_cm-1": 61, "symmetry": "E", "area_percent_of_strongest": null, "kinetic_energy_and_motion": "Te 52%, Ge 38%"}, {"frequency_cm-1": 63, "symmetry": "A1", "area_percent_of_strongest": null, "kinetic_energy_and_motion": "Ge 45%, Se 29%, Te 27%"}, {"frequency_cm-1": 84, "symmetry": "E", "area_percent_of_strongest": null, "kinetic_energy_and_motion": "Te 60%, Ge 28%"}, {"frequency_cm-1": 85, "symmetry": "A1", "area_percent_of_strongest": null, "kinetic_energy_and_motion": "Te 43%, Ge 39%, Se 18%"}, {"frequency_cm-1": 88, "symmetry": "E", "area_percent_of_strongest": null, "kinetic_energy_and_motion": "Ge 78%"}, {"frequency_cm-1": 108, "symmetry": "E", "area_percent_of_strongest": null, "kinetic_energy_and_motion": "Ge 48%, Te 43%"}, {"frequency_cm-1": 115, "symmetry": "A1", "area_percent_of_strongest": null, "kinetic_energy_and_motion": "Ge 67%, Te 32%"}, {"frequency_cm-1": 121, "symmetry": "E", "area_percent_of_strongest": null, "kinetic_energy_and_motion": "Ge 70%, Te 28%"}, {"frequency_cm-1": 140, "symmetry": "A1", "area_percent_of_strongest": null, "kinetic_energy_and_motion": "Ge 57%, Te 43%"}, {"frequency_cm-1": 154, "symmetry": "E", "area_percent_of_strongest": null, "kinetic_energy_and_motion": "Ge 49%, Se 44%; stretches Ge–Se"}, {"frequency_cm-1": 176, "symmetry": "A1", "area_percent_of_strongest": null, "kinetic_energy_and_motion": "Ge 54%, Se 42%; stretches Ge–Se"}], "optical_modes_by_where_symmetry_allows_them": {"Raman and infrared": "5A1 + 7E", "neither Raman nor infrared": "2A2"}, "mean_electronic_permittivity": 36.11}, "ground_state": {"method": "r²SCAN+rVV10", "program": "dft", "energy_above_hull_meV_per_atom": 47, "magnetic_order": "none"}, "notes_on_the_results": {"notes": ["In r²SCAN+rVV10 the least direct gap is only 0.34 eV, which is too small for us to rely on a response of third order. So the lines' areas are unsettled, and nothing that rests on them counts as a value.", "By the unsettled areas, the line of largest area, at 88 cm⁻¹ and of symmetry E, has an efficiency of 2368284 × 10⁻⁹ per cm and steradian, and 43% of the area of all the transverse lines. Together, they have 5521982 in the same unit.", "With a least direct gap of only 0.34 eV in r²SCAN+rVV10, the Raman strengths are rough, and in our test a gap of 1.2 eV gave ZnO the wrong strongest line. They grow fast as a gap narrows, so any error in the gap shows in them, and a laser of 2.33 eV that is near the real gap, or above it, gives other strengths, by resonance.", "Polar modes are given at their transverse frequencies, with only the Raman area that is scattered within about 15 cm⁻¹ of those. Their longitudinal and oblique waves scatter at other frequencies, up to 184 cm⁻¹, and are left out of the lines, the total and the shares.", "A separate calculation of its harmonic spectrum, by frozen waves, found no imaginary mode at its own wavevectors.", "The remaining notes are on the crystal's structure and ground state.", "In r²SCAN+rVV10, a gap as narrow as this crystal's is often half the real one, or less."]}, "run_times": {"this_property": ["r²SCAN+rVV10 finite-difference Γ-point phonons with their ground state (8 atoms, 196 k-points): 9.5 min on 4 vCPUs (Intel Xeon Platinum 8375C).", "r²SCAN DFPT permittivity and Born charges with their ground state (8 atoms, 196 k-points, 2,000-point k-mesh for the density and further k-points of its own for the field's response): 3.4 min on 16 vCPUs (AMD EPYC).", "r²SCAN DFPT Raman tensors and χ⁽²⁾ with their ground state (8 atoms, 4×4×4 k-mesh, 7×7×7 k-mesh for the density and further k-points of its own for the field's response): 63 min on 16 vCPUs (AMD EPYC).", "Together these used 18 vCPU-hours."]}}